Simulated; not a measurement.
{"formula": "LiBaPuS3", "space_group": "P2_1/m", "property": "relaxed structure and formation energy", "method": {"name": "r²SCAN+rVV10", "program": "dft", "known_error": "On compounds of Pa to Cm in our tests, with or without rVV10, it missed over 50 measured formation enthalpies by 0.07 to 0.08 eV per atom and 147 volumes by 2.2% on average."}, "notes": ["A learned potential took the relaxation's first steps, and DFT finished it. No distortion of lower symmetry was looked for, except any that an order of spins or orbitals brings, so the crystal may be unstable against one.", "The values with spin–orbit coupling rest on a further run, with no atom moved and the spins started along c. All the others leave it out. With Pa to Cm we haven't tested the coupling's effect on the formation energy against measurement, and it can differ much between functionals and between programs.", "The hull is built from a list of measured and predicted phases of these elements, in the same method. Most of those were relaxed by a learned potential and then loosely by DFT, which in a few left the potential's cell as it was.", "In our tests the cohesive energies of Th to Cm missed by up to 1 eV per atom.", "The density takes Pu's mass number as 244.", "A label such as S1 counts that element's sites, in the structure's order.", "Our list of phases has no other structure of this formula, so none was compared.", "A partly filled 5f shell has several states in r²SCAN, and a calculation can end in one that is up to 0.1 eV per atom above the lowest, with another gap and another ranking of the magnetic orders.", "The moments on plutonium are the spins alone, without the orbital moment, which opposes the spin and is usually as large or larger. The real moments on plutonium, and their order, may be quite different, or they may vanish. With five 5f electrons plutonium's real moment is about 1 μB at most, and with six it is zero, so a larger spin here doesn't mean a larger real moment.", "Plutonium has no stable isotope, so this crystal is radioactive.", "Its two gaps alone don't show whether spin–orbit coupling has inverted the bands.", "With spin–orbit coupling a gap in r²SCAN+rVV10 is usually too narrow, unless the bands are inverted, so it needn't be nearer the real one than the gap without.", "r²SCAN+rVV10 can choose the wrong magnetic order, or give one to a crystal that really has none."], "caution": "Some of these results are doubtful; see the notes after them.", "structure": {"cell": {"a": 8.564, "b": 4.146, "c": 8.847, "beta": 103.75}, "sites": [["Li", "2e", 0.0861, 0.25, 0.0907], ["Ba", "2e", 0.1886, 0.25, 0.7401], ["Pu", "2e", 0.6694, 0.25, 0.6626], ["S", "2e", 0.1169, 0.25, 0.366], ["S", "2e", 0.5546, 0.25, 0.3367], ["S", "2e", 0.8016, 0.25, 0.98]], "relaxed_in": "r²SCAN+rVV10", "before_relaxation": {"source": "a calculated one from the Alexandria database", "space_group": "P2_1/m", "cell": {"a": 8.586, "b": 4.13, "c": 8.925, "beta": 104.48}, "sites": [["Li", "2e", 0.0861, 0.25, 0.0902], ["Ba", "2e", 0.1922, 0.25, 0.7402], ["Pu", "2e", 0.6699, 0.25, 0.6596], ["S", "2e", 0.1183, 0.25, 0.3651], ["S", "2e", 0.5488, 0.25, 0.3409], ["S", "2e", 0.7977, 0.25, 0.978]]}}, "values": {"formation_energy_eV_per_atom": -2.088, "energy_above_hull_meV_per_atom": 12, "cohesive_energy_eV_per_atom": 4.89, "band_gap_eV": 0.51, "gap_is_direct": true, "least_direct_gap_eV": 0.51, "density_g_per_cm3": 5.27, "volume_Å3_per_atom": 25.43, "magnetic_order": "ferromagnetic", "kind_of_order_is_decided_in_this_method": false, "net_moment_μB_per_formula_unit": 5.0, "formation_energy_with_spin_orbit_eV_per_atom": -2.076, "band_gap_with_spin_orbit_eV": 0.31, "dimensions_of_bonding": 3, "is_polar": false, "nearest_neighbours_Å": {"Li–S": 2.39, "Pu–S": 2.77, "Ba–S": 3.21}, "neighbours": {"Li": "4 S (1 at 2.39, 1 at 2.40 and 2 at 2.43 Å) [LiS₄ tetrahedron, angles 106 to 117°]", "Ba": "7 S (2 at 3.21, 3 at 3.22 and 2 at 3.29 Å)", "Pu": "6 S (1 at 2.77, 3 at 2.82 and 2 at 2.83 Å) [PuS₆ octahedron, angles 85 to 96°]", "S1": "1 Li at 2.39 Å, 2 Pu at 2.82 Å and 3 Ba (1 at 3.22 and 2 at 3.29 Å)", "S2": "3 Pu (1 at 2.82 and 2 at 2.83 Å) and 2 Ba at 3.21 Å", "S3": "3 Li (1 at 2.40 and 2 at 2.43 Å), 1 Pu at 2.77 Å and 2 Ba at 3.22 Å"}, "shortest_distances_of_other_pairs_Å": {"Li–Li": 2.81, "Li–Pu": 3.36, "Li–Ba": 3.42}, "lowest_mixture_of_other_formulas": [{"formula": "BaPu2S4", "space_group": "Pnma", "share_of_atoms": 0.583, "formation_energy_eV_per_atom": -2.252, "structure_is_by_analogy": true}, {"formula": "Li2S", "space_group": "Fm-3m", "share_of_atoms": 0.25, "formation_energy_eV_per_atom": -1.511, "structure_is_from": "the Materials Project"}, {"formula": "BaS", "space_group": "Fm-3m", "share_of_atoms": 0.167, "formation_energy_eV_per_atom": -2.448, "structure_is_from": "the Materials Project"}], "energy_above_that_mixture_meV_per_atom": 12}, "notes_on_the_results": {"notes": ["Through its 4 S, Li shares edges with 2 Li, 3 Ba and 2 Pu, and corners with 2 Li (Li–S–Li 117°), 3 Ba and 1 Pu. Through its 7 S, Ba shares faces with 2 Ba, edges with 3 Li, 2 Ba and 4 Pu, and corners with 3 Li and 6 Pu. Through its 6 S, Pu shares edges with 2 Li, 4 Ba and 4 Pu, and corners with 1 Li and 6 Ba.", "The formation energy is relative to bcc Li, bcc Ba, distorted δ-Pu (not its usual form, antiferromagnetic in r²SCAN+rVV10, unlike the real metal) and orthorhombic S₈.", "The magnetic order is undecided, since the lowest states are too close to rank with confidence.", "The gap depends on the order: in r²SCAN+rVV10 and on the same k-points, another state, with opposed spins and no net moment, has a gap that is 0.07 eV wider.", "The band gap is direct, at Γ. Both edges of the gap belong to the majority spin. r²SCAN puts the filled 5f levels of plutonium too high and the empty ones too low, so the real gap may be much wider than r²SCAN's."]}, "run_times": {"relaxation_and_ground_state": ["The learned potential PET-OMat, first guess at the structure, which DFT may not use (12 atoms): 13 s on 4 vCPUs (AMD EPYC).", "r²SCAN+rVV10 single point, 6 runs (12 atoms, spin-polarised): from 65 s (36 k-points, light settings) to 1.9 min (40 k-points, light settings) on 4 vCPUs (Intel Xeon), summing to 8.4 min.", "r²SCAN+rVV10 single point, 10 runs (spin-polarised): from 18 s (24 atoms, 24 k-points, light settings) to 2.5 min (24 atoms, 70 k-points) on 16 vCPUs, summing to 11 min.", "r²SCAN+rVV10 relaxation (12 atoms, 72 k-points, spin-polarised, 6 steps): 2.7 min on 16 vCPUs (Intel Xeon).", "r²SCAN+rVV10 single point with band energies, 4 runs (12 atoms, spin-polarised): from 24 s (36 k-points, bands at 17 k-points) to 2.0 min (140 k-points, bands at 20 k-points) on 16 vCPUs, summing to 4.8 min.", "r²SCAN+rVV10+SOC single point with band energies, 2 runs (12 atoms, 36 k-points): 3.1 min (bands at 17 k-points) and 4.2 min (with a search for the band edges over many further k-points) on 16 vCPUs.", "Together these used 7.6 vCPU-hours."]}}